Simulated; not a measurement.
{"formula": "Fe3Co2Ir4", "space_group": "C2/m", "property": "orbital make-up of the electronic states", "method": {"name": "r²SCAN, with Löwdin's projections of the states", "program": "our DFT code", "known_error": "In our tests on 61 crystals, our DFT code and VASP agreed within 0.05 eV on a centre and 1 point on a share nine times in ten, but another choice of orbitals often changes a share by 10 to 60% of itself, and typically moves a centre by 0.1 eV, or by 0.3 for an early metal's d and 0.7 for a metal's p."}, "notes": ["Our DFT code projects the states on free atoms' orbitals, made orthogonal by Löwdin's method, and our own script averages over energy, so counts and shares are approximate.", "A shell's centre is the mean energy of the middle 80% of its filled states, over all its element's atoms, and its marks are the means around their 10% and 90% points. Its count includes its share of the bonds, so a formally empty shell has one too.", "Energies are from the Fermi level, and states are counted down to −12 eV. A shell may have gaps between its marks, so its centre is a mean and needn't be a level. Weight in a distant band can pull a mark far out, and the centre too.", "Densities of states are of both spins, and are converged to about 5%, except beside narrow peaks and in dips. Those at the Fermi level are averaged over about 0.1 eV, so beside a steep edge they take in its tail.", "The rest of the states lies in shells that aren't named, such as most elements' outer s, or in no orbital, as between the atoms. Most metals' empty p shells aren't projected on, so their neighbours' counts and shares take in part of that weight.", "These states are calculated without spin–orbit coupling, which would split Ir 5d.", "The remaining notes are on the crystal's structure and ground state.", "r²SCAN puts the magnetic metals Cr, Fe and Co too low in energy beside many of their compounds, so one that has been made can seem unstable, most of all where that element is among its competing phases.", "r²SCAN can give a metal moments that are too large, or that the real one lacks, and can choose the wrong order."], "values": {"filled_shells": {"Fe 3d": {"electrons_per_atom": 6.5, "centre_eV": -3.49, "lower_mark_eV": -5.7, "upper_mark_eV": -1.0}, "Co 3d": {"electrons_per_atom": 7.7, "centre_eV": -2.58, "lower_mark_eV": -5.0, "upper_mark_eV": -0.7}, "Ir 5d": {"electrons_per_atom": 8.0, "centre_eV": -3.48, "lower_mark_eV": -6.0, "upper_mark_eV": -0.8}}, "states_at_the_fermi_level_per_eV_per_atom": 0.69, "mean_states_per_eV_per_atom_in_ranges_from_the_fermi_level": {"−1.5 to 0 eV": 1.16, "−0.3 to 0 eV": 0.78, "0 to 0.3 eV": 0.66, "0 to 1.5 eV": 1.07}, "shares_at_the_fermi_level_percent": {"Ir 5d": 36, "Fe 3d": 27, "Co 3d": 24, "the rest": 13}, "states_at_the_fermi_level_per_eV_per_atom_of_its_element": {"Fe 3d": 0.55, "Co 3d": 0.74, "Ir 5d": 0.56}}, "structure": {"cell": {"a": 8.177, "b": 3.734, "c": 7.949, "beta": 106.74}, "sites": [["Fe", "2a", 0, 0, 0], ["Fe", "4i", 0.3326, 0, 0.4305], ["Co", "4i", 0.329, 0, 0.7737], ["Ir", "4i", 0.0109, 0, 0.339], ["Ir", "4i", 0.3356, 0, 0.1109]], "relaxed_in": "r²SCAN", "starting_structure": "a calculated one from the Alexandria database"}, "ground_state": {"method": "r²SCAN", "program": "our DFT code", "energy_above_hull_meV_per_atom": 104, "magnetic_order": "antiferromagnetic"}, "notes_on_the_results": {"notes": ["Within 1.5 eV of the Fermi level the density of states, per eV and atom and averaged over about 0.1 eV, is highest (1.82) at +1.35 eV. Within 1.5 eV of the Fermi level it is lowest (0.65) at +0.10 eV."]}, "run_times": {"this_property": ["Our DFT code, r²SCAN single point with density of states (18 atoms, 250 k-points, 1,458-point k-mesh for the density of states, spin-polarised): 2.2 min on 16 vCPUs (AMD EPYC)."]}}